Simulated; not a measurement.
{"formula": "MgZnSe2", "space_group": "Pna2_1", "property": "phonon spectrum", "method": {"name": "harmonic phonons by finite displacements in r²SCAN+rVV10", "program": "The DFT code for the forces and phonopy 4.13 for the interpolation, with our own scripts for the force constants and sums", "known_error": "In our tests of r²SCAN on insulators without moments, the highest optical frequency at Γ, without any longitudinal shift, was typically 1.3% from the measured one (91 crystals) and the entropy at 298 K 1.2% (62), with nine in ten within about 6 and 4%, but one soft polar mode was 30% too low."}, "notes": ["The force constants are from frozen waves at 8 distinct wavevectors, on a superlattice that is at least 13 Å across.", "The LO–TO splitting is from Born charges and ε∞ found by perturbation theory with r²SCAN.", "The optical frequencies at Γ are without the shift of the longitudinal modes.", "The sums over the modes are given whether or not the crystal survives to each temperature, and leave out anharmonicity and thermal expansion.", "An instability between the calculated wavevectors could be missed, as could a weak one to a uniform strain.", "The Debye temperature is that of a Debye spectrum with the same mean frequency, and can lie far from the usual one, which rests on the sound waves.", "The dispersion's lines are in the reciprocal axes of the conventional cell, and run from Γ up to the wave that doubles the primitive cell. A point with * is interpolated, which is least sure for the lowest branches, and can make a real mode imaginary. At ζ = 0 the longitudinal modes have their shift for that direction.", "Wavevectors q are in the reciprocal axes of the conventional cell.", "The remaining notes are on the crystal's structure and ground state.", "The gap in r²SCAN+rVV10 is typically 20 to 30% too narrow, by our tests."], "values": {"has_imaginary_modes": false, "highest_frequency_cm-1": 326, "optical_frequencies_at_gamma_cm-1": [53, 54, 54, 71, 74, 78, 80, 81, 87, 93, 95, 97, 99, 105, 135, 137, 153, 164, 171, 173, 183, 191, 194, 202, 204, 205, 206, 208, 209, 210, 211, 212, 213, 274, 275, 278, 281, 284, 285, 286, 288, 288, 293, 293, 302], "highest_longitudinal_frequency_at_gamma_cm-1": 326, "frequencies_at_zone_boundary_cm-1": {"q = (0, 1/2, 0)": [42, 42, 45, 45, 70, 70, 79, 79, 85, 85, 88, 88, 95, 95, 98, 98, 105, 105, 148, 148, 160, 160, 171, 171, 196, 196, 203, 203, 205, 205, 209, 209, 212, 212, 218, 218, 274, 274, 278, 278, 285, 285, 287, 287, 290, 290, 317, 317], "q = (1/2, 0, 0)": [42, 42, 47, 47, 52, 52, 69, 69, 74, 74, 81, 81, 97, 97, 98, 98, 104, 104, 149, 149, 165, 165, 178, 178, 198, 198, 202, 202, 206, 206, 208, 208, 211, 211, 218, 218, 274, 274, 280, 280, 284, 284, 288, 288, 292, 292, 317, 317], "q = (0, 0, 1/2)": [42, 42, 43, 43, 63, 63, 64, 64, 67, 67, 69, 69, 92, 92, 93, 93, 115, 115, 161, 161, 164, 164, 178, 178, 202, 202, 205, 205, 205, 205, 208, 208, 211, 211, 217, 217, 278, 278, 283, 283, 284, 284, 292, 292, 301, 301, 312, 312], "q = (1/2, 1/2, 0)": [55, 55, 57, 57, 65, 65, 67, 67, 77, 77, 85, 85, 103, 103, 103, 103, 114, 114, 127, 127, 164, 164, 175, 175, 196, 196, 200, 200, 208, 208, 209, 209, 213, 213, 218, 218, 273, 273, 277, 277, 284, 284, 289, 289, 292, 292, 316, 316], "q = (0, 1/2, 1/2)": [57, 57, 59, 59, 62, 62, 65, 65, 69, 69, 78, 78, 95, 95, 102, 102, 119, 119, 135, 135, 166, 166, 178, 178, 201, 201, 202, 202, 205, 205, 210, 210, 213, 213, 217, 217, 277, 277, 282, 282, 285, 285, 291, 291, 296, 296, 317, 317], "q = (1/2, 0, 1/2)": [60, 60, 60, 60, 65, 65, 65, 65, 68, 68, 68, 68, 77, 77, 77, 77, 134, 134, 134, 134, 176, 176, 176, 176, 203, 203, 203, 203, 208, 208, 208, 208, 214, 214, 214, 214, 277, 277, 277, 277, 293, 293, 293, 293, 308, 308, 308, 308], "q = (1/2, 1/2, 1/2)": [64, 64, 64, 64, 67, 67, 68, 68, 74, 74, 76, 76, 83, 83, 83, 83, 142, 142, 143, 143, 157, 157, 158, 158, 204, 204, 205, 205, 210, 210, 210, 210, 214, 214, 214, 214, 276, 276, 278, 278, 290, 290, 292, 292, 307, 307, 310, 310]}, "dispersion_cm-1": {"(ζ, 0, 0)": {"ζ = 0": [0, 0, 0, 53, 54, 54, 71, 74, 78, 80, 81, 87, 93, 96, 97, 99, 105, 135, 137, 153, 164, 171, 173, 183, 191, 194, 202, 204, 205, 207, 209, 210, 210, 211, 213, 226, 274, 275, 278, 281, 285, 286, 286, 288, 292, 293, 302, 324], "ζ = 1/4*": [23, 24, 50, 51, 58, 65, 67, 69, 73, 74, 80, 82, 85, 85, 97, 100, 105, 131, 144, 148, 167, 169, 174, 182, 194, 197, 199, 204, 205, 207, 209, 210, 211, 212, 214, 223, 274, 275, 278, 283, 284, 285, 287, 288, 291, 292, 308, 322], "ζ = 1/2": [42, 42, 47, 47, 52, 52, 69, 69, 74, 74, 81, 81, 97, 97, 98, 98, 104, 104, 149, 149, 165, 165, 178, 178, 198, 198, 202, 202, 206, 206, 208, 208, 211, 211, 218, 218, 274, 274, 280, 280, 284, 284, 288, 288, 292, 292, 317, 317]}, "(0, ζ, 0)": {"ζ = 0": [0, 0, 0, 53, 54, 54, 71, 74, 78, 80, 81, 87, 93, 95, 97, 99, 105, 135, 137, 153, 164, 171, 173, 183, 191, 199, 204, 204, 205, 206, 208, 209, 211, 212, 213, 218, 274, 275, 279, 281, 284, 285, 288, 288, 293, 293, 302, 326], "ζ = 1/4*": [22, 22, 44, 58, 60, 67, 68, 69, 82, 83, 84, 90, 91, 91, 98, 104, 105, 117, 145, 157, 158, 166, 170, 177, 195, 200, 201, 203, 205, 207, 208, 210, 211, 211, 215, 219, 274, 274, 278, 282, 284, 285, 285, 287, 291, 294, 307, 323], "ζ = 1/2": [42, 42, 45, 45, 70, 70, 79, 79, 85, 85, 88, 88, 95, 95, 98, 98, 105, 105, 148, 148, 160, 160, 171, 171, 196, 196, 203, 203, 205, 205, 209, 209, 212, 212, 218, 218, 274, 274, 278, 278, 285, 285, 287, 287, 290, 290, 317, 317]}, "(0, 0, ζ)": {"ζ = 0": [0, 0, 0, 53, 54, 54, 71, 74, 78, 80, 81, 87, 93, 95, 97, 100, 105, 135, 137, 153, 164, 171, 173, 183, 194, 194, 202, 204, 205, 206, 208, 209, 210, 212, 213, 223, 274, 278, 281, 284, 285, 286, 288, 288, 293, 293, 302, 319], "ζ = 1/4*": [24, 25, 51, 52, 58, 59, 63, 67, 73, 73, 80, 83, 84, 90, 92, 94, 96, 146, 148, 159, 164, 164, 169, 182, 199, 201, 203, 205, 205, 206, 208, 209, 209, 213, 214, 220, 275, 280, 282, 283, 284, 285, 288, 291, 296, 302, 302, 318], "ζ = 1/2": [42, 42, 43, 43, 63, 63, 64, 64, 67, 67, 69, 69, 92, 92, 93, 93, 115, 115, 161, 161, 164, 164, 178, 178, 202, 202, 205, 205, 205, 205, 208, 208, 211, 211, 217, 217, 278, 278, 283, 283, 284, 284, 292, 292, 301, 301, 312, 312]}}, "density_of_states": {"bin_width_cm-1": 20, "percent_of_modes": [0, 1, 7, 15, 10, 3, 2, 5, 7, 2, 23, 0, 0, 7, 13, 5, 0]}, "mean_frequency_cm-1": 173, "mean_frequency_by_element_cm-1": {"Mg": 252, "Zn": 145, "Se": 148}, "debye_temperature_of_the_mean_frequency_K": 332, "widest_gap_cm-1": 47, "branch_groups": [{"branches": 24, "range_cm-1": [0, 183], "kinetic_energy_percent": {"Se": 65, "Zn": 26}}, {"branches": 12, "range_cm-1": [191, 226], "kinetic_energy_percent": {"Se": 52, "Zn": 47}}, {"branches": 12, "range_cm-1": [273, 326], "kinetic_energy_percent": {"Mg": 80, "Se": 19}}], "zero_point_energy_meV_per_atom": 32.2, "vibrational_free_energy_meV_per_atom": {"50 K": 31, "100 K": 27, "200 K": 7, "298 K": -23, "600 K": -160, "1000 K": -400}, "vibrational_entropy_J_per_K_mol_atoms": {"50 K": 4.5, "100 K": 12.4, "200 K": 25.3, "298 K": 34.3, "600 K": 51.1, "1000 K": 63.7}, "isochoric_heat_capacity_J_per_K_mol_atoms": {"50 K": 7.7, "100 K": 15.3, "200 K": 21.5, "298 K": 23.2, "600 K": 24.5, "1000 K": 24.8}, "isochoric_specific_heat_at_298_K_J_per_g_K": 0.376, "mean_on_site_force_constant_N_per_m": {"Mg": 100, "Zn": 99, "Se": 127}, "rms_displacement_along_one_axis_at_298_K_Å": {"Mg": 0.121, "Zn": 0.119, "Se": 0.107}, "rms_displacement_along_one_axis_at_0_K_Å": {"Mg": 0.06, "Zn": 0.049, "Se": 0.044}, "rms_displacement_by_axis_at_298_K_Å": {"Mg": {"a": 0.121, "b": 0.119, "c": 0.124}, "Zn": {"a": 0.119, "b": 0.119, "c": 0.121}, "Se": {"a": 0.108, "b": 0.107, "c": 0.108}}}, "structure": {"cell": {"a": 7.081, "b": 8.201, "c": 6.677}, "sites": [["Mg", "4a", 0.0867, 0.1235, 0], ["Zn", "4a", 0.0802, 0.6258, 0.0021], ["Se", "4a", 0.0743, 0.6182, 0.3691], ["Se", "4a", 0.0912, 0.1324, 0.3847]], "relaxed_in": "r²SCAN+rVV10", "starting_structure": "a calculated one from the Alexandria database"}, "ground_state": {"method": "r²SCAN+rVV10", "program": "dft", "energy_above_hull_meV_per_atom": 24, "magnetic_order": "none"}, "notes_on_the_results": {"notes": ["The zone's boundary is listed only where a wave doubles the cell. The softest mode there has 60% of its kinetic energy on Se and 31% on Zn, and moves the atoms mostly along c."]}, "run_times": {"this_property": ["r²SCAN+rVV10 single point (16 atoms, 4×4×4 k-mesh): 70 s on 4 vCPUs (AMD EPYC).", "r²SCAN+rVV10 single point, 108 runs: from 14 s (16 atoms, 4×4×4 k-mesh) to 55 s (32 atoms, 32 k-points) on 16 vCPUs, summing to 57 min.", "r²SCAN DFPT permittivity and Born charges with their ground state (16 atoms, 48 k-points, further k-points of its own for the field's response): 79 s on 16 vCPUs (AMD EPYC).", "phonopy, phonon spectrum and thermal properties from given force constants (16 atoms): 3 s on 4 vCPUs (AMD EPYC).", "phonopy, phonon density of states from given force constants (16 atoms): 2 s on 4 vCPUs (AMD EPYC).", "phonopy, phonon dispersion from given force constants (16 atoms): 2 s on 4 vCPUs (AMD EPYC).", "Together these used 16 vCPU-hours."]}}